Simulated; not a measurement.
{"formula": "MnCo5Ga4", "space_group": "P4/mmm", "property": "shifts of the vibrations at Γ with pressure", "method": {"name": "harmonic modes at Γ, from force constants by displacements in r²SCAN, in cells with 2% less and more volume, with the shape and atoms relaxed, in the same magnetic order", "program": "The DFT code, with our own scripts for the modes and their slopes", "known_error": "In our only test on a metal, Sb, the slope was nearly twice the measured one, while in 14 insulators without moments, half of 62 measured slopes, all under 10 cm⁻¹ per GPa, were met within 0.4."}, "notes": ["A Grüneisen parameter is −d ln ν/d ln V, and a slope is that times the frequency over the bulk modulus, both at zero pressure and 0 K.", "In our tests, two codes' Grüneisen parameters differed by up to 0.15 for lines above 170 cm⁻¹, and mostly by up to 0.4 for those from 90 to 150, and none under 90 was compared. For a line near 90 cm⁻¹ that pressure softens fast, they were −5.9 and −4.4.", "In our tests on 20 non-magnetic metals in r²SCAN, 1.5 times the k-points along each axis changed the highest line's Grüneisen parameter by 3% or less in 18, and by 10 and 14% in the other two.", "The k-points can move a metal's low modes far: in our tests a denser mesh raised one by half in one metal, and made a large imaginary one real in another.", "The remaining notes are on the crystal's structure and ground state.", "r²SCAN puts the magnetic metals Cr, Fe and Co too low in energy beside many of their compounds, so one that has been made can seem unstable, most of all where that element is among its competing phases.", "r²SCAN can give a metal moments that are too large, or that the real one lacks, and can choose the wrong order."], "caution": "Some of these results are doubtful; see the notes after them.", "structure": {"cell": {"a": 2.887, "c": 14.03}, "sites": [["Mn", "1a", 0, 0, 0], ["Co", "1d", 0.5, 0.5, 0.5], ["Co", "2h", 0.5, 0.5, 0.1017], ["Co", "2h", 0.5, 0.5, 0.3012], ["Ga", "2g", 0, 0, 0.1981], ["Ga", "2g", 0, 0, 0.4]], "relaxed_in": "r²SCAN", "starting_structure": "a calculated one from the Alexandria database"}, "values": {"highest_mode_slope_cm-1_per_GPa": 2.9, "highest_mode_gruneisen_parameter": 1.69, "least_gruneisen_parameter_of_modes_from_50_cm-1": 1.24, "modes": [{"frequency_cm-1": 83, "symmetry": "Eu", "allowed_in": "infrared", "gruneisen_parameter": 2.0, "slope_cm-1_per_GPa": 0.9, "kinetic_energy_and_motion": "Co 48%, Ga 37%, Mn 15%"}, {"frequency_cm-1": 87, "symmetry": "Eg", "allowed_in": "Raman", "gruneisen_parameter": 1.7, "slope_cm-1_per_GPa": 0.9, "kinetic_energy_and_motion": "Ga 53%, Co 47%"}, {"frequency_cm-1": 128, "symmetry": "A1g", "allowed_in": "Raman", "gruneisen_parameter": 1.7, "slope_cm-1_per_GPa": 1.2, "kinetic_energy_and_motion": "Ga 52%, Co 48%"}, {"frequency_cm-1": 131, "symmetry": "A2u", "allowed_in": "infrared", "gruneisen_parameter": 1.6, "slope_cm-1_per_GPa": 1.2, "kinetic_energy_and_motion": "Co 51%, Ga 33%, Mn 16%"}, {"frequency_cm-1": 149, "symmetry": "Eg", "allowed_in": "Raman", "gruneisen_parameter": 2.0, "slope_cm-1_per_GPa": 1.7, "kinetic_energy_and_motion": "Ga 66%, Co 34%"}, {"frequency_cm-1": 157, "symmetry": "Eu", "allowed_in": "infrared", "gruneisen_parameter": 2.1, "slope_cm-1_per_GPa": 1.9, "kinetic_energy_and_motion": "Co 74%"}, {"frequency_cm-1": 200, "symmetry": "Eu", "allowed_in": "infrared", "gruneisen_parameter": 1.99, "slope_cm-1_per_GPa": 2.3, "kinetic_energy_and_motion": "Ga 49%, Co 29%, Mn 22%"}, {"frequency_cm-1": 209, "symmetry": "Eg", "allowed_in": "Raman", "gruneisen_parameter": 2.04, "slope_cm-1_per_GPa": 2.4, "kinetic_energy_and_motion": "Co 56%, Ga 44%"}, {"frequency_cm-1": 214, "symmetry": "A1g", "allowed_in": "Raman", "gruneisen_parameter": 1.73, "slope_cm-1_per_GPa": 2.1, "kinetic_energy_and_motion": "Co 56%, Ga 44%"}, {"frequency_cm-1": 225, "symmetry": "A2u", "allowed_in": "infrared", "gruneisen_parameter": 1.55, "slope_cm-1_per_GPa": 2.0, "kinetic_energy_and_motion": "Co 61%, Ga 33%"}, {"frequency_cm-1": 235, "symmetry": "Eu", "allowed_in": "infrared", "gruneisen_parameter": 2.1, "slope_cm-1_per_GPa": 2.8, "kinetic_energy_and_motion": "Co 52%, Ga 45%"}, {"frequency_cm-1": 241, "symmetry": "A2u", "allowed_in": "infrared", "gruneisen_parameter": 2.12, "slope_cm-1_per_GPa": 2.9, "kinetic_energy_and_motion": "Co 56%, Ga 43%"}, {"frequency_cm-1": 244, "symmetry": "Eg", "allowed_in": "Raman", "gruneisen_parameter": 1.71, "slope_cm-1_per_GPa": 2.4, "kinetic_energy_and_motion": "Co 63%, Ga 37%"}, {"frequency_cm-1": 257, "symmetry": "A1g", "allowed_in": "Raman", "gruneisen_parameter": 1.24, "slope_cm-1_per_GPa": 1.8, "kinetic_energy_and_motion": "Co 50%, Ga 50%"}, {"frequency_cm-1": 258, "symmetry": "A2u", "allowed_in": "infrared", "gruneisen_parameter": 1.66, "slope_cm-1_per_GPa": 2.4, "kinetic_energy_and_motion": "Co 55%, Ga 45%"}, {"frequency_cm-1": 258, "symmetry": "A1g", "allowed_in": "Raman", "gruneisen_parameter": 1.74, "slope_cm-1_per_GPa": 2.6, "kinetic_energy_and_motion": "Ga 54%, Co 46%"}, {"frequency_cm-1": 267, "symmetry": "Eu", "allowed_in": "infrared", "gruneisen_parameter": 1.72, "slope_cm-1_per_GPa": 2.6, "kinetic_energy_and_motion": "Co 51%, Mn 38%"}, {"frequency_cm-1": 300, "symmetry": "A2u", "allowed_in": "infrared", "gruneisen_parameter": 1.69, "slope_cm-1_per_GPa": 2.9, "kinetic_energy_and_motion": "Mn 69%, Co 30%"}], "bulk_modulus_GPa": 175, "percent_change_of_axes_for_1_percent_of_volume": {"a": 0.37, "c": 0.26}}, "ground_state": {"method": "r²SCAN", "program": "dft", "energy_above_hull_meV_per_atom": 13, "magnetic_order": "ferrimagnetic"}, "notes_on_the_results": {"notes": ["If it's really a metal, free electrons largely hide the infrared lines.", "A separate calculation of its harmonic spectrum, by frozen waves, found no imaginary mode at its own wavevectors."]}, "run_times": {"this_property": ["r²SCAN relaxation in a fixed cell, 5 runs (10 atoms, 864 k-points, spin-polarised): from 18 s (1 step) to 78 s (3 steps) on 16 vCPUs, summing to 2.8 min.", "r²SCAN finite-difference Γ-point phonons with their ground state, 3 runs (10 atoms, 864 k-points, spin-polarised): 7.6 to 18 min each on 16 vCPUs, summing to 34 min.", "Together these used 9.8 vCPU-hours."]}}